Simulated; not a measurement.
{"formula": "Ga3AlP4", "space_group": "P-43m", "property": "a dopant's or impurity's charge states, levels and formation energy", "of": {"defect": "Co on Ga's site"}, "series": ["Guests on Ga's site in Ga3AlP4 (P-43m)", "Co on Ga's site in different crystals"], "results": {"r²SCAN": {"method": {"name": "r²SCAN supercell at one k-point, searched from several starting structures in PBEsol, corrected for its size, and set against HSE06's band edges, with the energies of the states that are stable or nearly so from a larger supercell of 96 atoms", "program": "VASP 6.6.1 for the supercells and the alignment of the band edges, and our DFT code for the host's permittivities, gap in HSE06 and competing phases, with our own scripts for the search, the relaxations and the size correction", "known_error": "As it's run here, against 45 measured levels of 3d metals on a site (19 in Si or Ge), this method was 0.21 eV off on average, or 17% of the gap (101% at worst), and mostly too high, where guessing mid-gap is 24% off. Any that it didn't find in the gap (8) count as at its edge. That missed our pass mark, since it often mistook the change from one guest to another. As it's run here, 30 levels of 3d metals were 0.19 eV from measured ones on average, or 22% of their mean depth, and mostly too high. Any that it didn't find in the gap (1) count as at its edge. The tests of the method as it's run here weren't blind: the calculation, and our rules for which values count, were refined after results on those cases had been seen, though nothing was fitted to them. With earlier builds and no larger supercell, a blind test passed our mark on 28 levels of Ti to Cu, nearly all in tetrahedral semiconductors, whose depths were 0.18 eV from measured ones on average (21% of the mean depth), though both in gaps of over 3.5 eV were 0.8 eV too high. Formation energies were checked only for 8 interstitial 3d metals in Si, and were 0.43 eV (16%) from measured ones on average, and mostly too low.", "formation_energies": "They are VASP's, all lowered by 0.02 eV, which is our DFT code's difference from it on single points at a charge of −1, each with its own elements. That is because VASP's PAW files here are lighter."}, "values": {"host_band_gap_in_HSE06_eV": 2.29, "stable_charges": [1, 0, -1, -2], "transition_levels": [{"charges": "+1/0", "above_valence_band_eV": 0.23, "below_conduction_band_eV": 2.06}, {"charges": "0/-1", "above_valence_band_eV": 0.59, "below_conduction_band_eV": 1.69}, {"charges": "-1/-2", "above_valence_band_eV": 2.15, "below_conduction_band_eV": 0.14}], "formation_energy_with_fermi_level_at_valence_band_top_eV": {"+2": 1.88, "+1": 1.57, "0": 1.8, "-1": 2.39, "-2": 4.54, "-3": 7.61}, "formation_energy_with_fermi_level_in_mid_gap_eV": 1.25, "growth_for_these_energies": {"favours_the_defect": "most", "chemical_potentials_from_elements_at_0_K_eV": {"Co": -0.53, "Ga": -0.54}, "in_equilibrium_with": ["solid GaP from the Materials Project", "solid CoP from the Materials Project"]}, "unpaired_electrons": {"+1": 1, "0": null, "-1": 3, "-2": 2}}, "bader_charges": {"method": "Bader's partition of r²SCAN's density in our DFT code, on VASP's structures and spins, in units of e. They are usually much smaller than formal charges.", "by_the_cell's_charge": {"+1": {"guest": 0.43, "atom_that_it_replaces": 0.92, "nearest_neighbours": [{"element": "P", "count": 4, "mean_charge": -1.02, "in_the_perfect_crystal": -1.24}]}, "0": {"guest": 0.53, "atom_that_it_replaces": 0.92, "nearest_neighbours": [{"element": "P", "count": 4, "mean_charge": -1.13, "in_the_perfect_crystal": -1.24}]}, "−1": {"guest": 0.6, "atom_that_it_replaces": 0.92, "nearest_neighbours": [{"element": "P", "count": 4, "mean_charge": -1.24, "in_the_perfect_crystal": -1.24}]}, "−2": {"guest": 0.42, "atom_that_it_replaces": 0.92, "nearest_neighbours": [{"element": "P", "count": 4, "mean_charge": -1.26, "in_the_perfect_crystal": -1.24}]}}}, "second_code": {"method": "Our DFT code repeated the stable states in r²SCAN as single points on VASP's structures and spins, with its own PAW files and its own energies of the elements. It then searched each for a lower electronic state, with the spin free and the atoms held. The structures, the band edges, any change in a larger supercell and any hydrogen-like estimate are taken from the first calculation, so those aren't checked.", "levels_above_valence_band": {"(+1/0)": {"VASP_eV": 0.23, "dft_eV": 0.22, "difference_as_percent_of_the_gap": -0.4}, "(0/−1)": {"VASP_eV": 0.59, "dft_eV": 0.58, "difference_as_percent_of_the_gap": -0.7}, "(−1/−2)": {"VASP_eV": 2.15, "dft_eV": 2.14, "difference_as_percent_of_the_gap": -0.4}}, "formation_energy_from_the_elements_in_mid_gap": {"VASP_eV": 1.28, "dft_eV": 1.26, "difference_as_percent": -1.6}, "search_by_charge": {"+1": "It found no state more than 0.05 eV lower.", "0": "It found no state more than 0.05 eV lower.", "−1": "It found no state more than 0.05 eV lower.", "−2": "It found no state more than 0.05 eV lower."}}}, "HSE06": {"method": {"name": "HSE06 supercell at one k-point, with the atoms relaxed from where r²SCAN left them after a search in PBEsol, and corrected for its size, with r²SCAN's changes of energy in a larger supercell of 96 atoms", "program": "Our DFT code, after the semilocal runs in VASP 6.6.1, with our own scripts for the search, the relaxations and the size correction", "known_error": "As it's run here, against 45 measured levels of 3d metals on a site (19 in Si or Ge), this method was 0.18 eV off on average, or 16% of the gap (101% at worst), where guessing mid-gap is 24% off. Any that it didn't find in the gap (7) count as at its edge. That missed our pass mark, since it often mistook the change from one guest to another. As it's run here, 30 levels of 3d metals were 0.18 eV from measured ones on average, or 21% of their mean depth. Any that it didn't find in the gap (5) count as at its edge. The tests of the method as it's run here weren't blind: the calculation, and our rules for which values count, were refined after results on those cases had been seen, though nothing was fitted to them."}, "values": {"host_band_gap_eV": 2.29, "stable_charges": [0, -1], "transition_levels": [{"charges": "0/-1", "above_valence_band_eV": 0.27, "below_conduction_band_eV": 2.02}]}}, "DD-RSH-CAM": {"method": {"name": "DD-RSH-CAM supercell at one k-point, with the atoms relaxed from where r²SCAN left them after a search in PBEsol, and corrected for its size, with r²SCAN's changes of energy in a larger supercell of 96 atoms", "program": "Our DFT code, after the semilocal runs in VASP 6.6.1, with our own scripts for the search, the relaxations and the size correction", "known_error": "As it's run here, against 42 measured levels of 3d metals on a site (19 in Si or Ge), this method was 0.23 eV off on average, or 19% of the gap (89% at worst), where guessing mid-gap is 24% off. Any that it didn't find in the gap (7) count as at its edge. That missed our pass mark, since it often mistook the change from one guest to another. It gave no value for 3 more. As it's run here, 27 levels of 3d metals were 0.44 eV from measured ones on average, or 51% of their mean depth. We count that as a miss. Any that it didn't find in the gap (7) count as at its edge. It gave no value for 3 more, which may be the harder ones. The tests of the method as it's run here weren't blind: the calculation, and our rules for which values count, were refined after results on those cases had been seen, though nothing was fitted to them."}, "values": {"host_band_gap_eV": 2.38, "stable_charges": [0, -1], "transition_levels": [{"charges": "0/-1", "above_valence_band_eV": 0.23, "below_conduction_band_eV": 2.15}]}}}, "agreement": "The functionals r²SCAN, HSE06 and DD-RSH-CAM agree that this defect can turn negative (an acceptor level), but not on whether it can also turn positive (a donor level): in r²SCAN it is stable at a charge of +1, 0, −1 and −2; in HSE06 and DD-RSH-CAM at 0 and −1. A level counts here however deep it is, and needn't dope the crystal. The one level that can be compared is (0/−1): r²SCAN, HSE06 and DD-RSH-CAM put it 26%, 12% and 10% of the way up their gaps, and differ by 16% of the gap. These results aren't independent: the hybrids start from r²SCAN's structures and spins, or from each other's, and try no other charge, and r²SCAN takes HSE06's band edges.", "formation_energy_from_the_elements_in_mid_gap": {"about": "The guest comes from its element at 0 K, and any atom that it replaces returns to its own, so no compound limits their chemical potentials. The Fermi level is in the middle of HSE06's gap, and each method has its own lowest charge there. The elements have r²SCAN's structures and magnetic orders in each method, but for weak moments and moves worth under 0.05 eV, and any change that r²SCAN found in a larger supercell is added in each. Unless it's noted otherwise, the r²SCAN and rev-vdW-DF2 values are VASP's, shifted by our DFT code's difference from it on single points in r²SCAN. The HSE06 value comes from the same code and supercells as its levels, with no dispersion forces. The rev-vdW-DF2 value comes from single points in VASP on r²SCAN's structures and spins, at each charge within 0.5 eV of the lowest in r²SCAN. HSE06's and rev-vdW-DF2's formation energies haven't been checked against measurements. HSE06's value rests on elemental Co, and a hybrid is poorly suited to a magnetic metal.", "r²SCAN": {"program": "VASP, shifted towards our DFT code", "charge": -1, "energy_eV": 1.26}, "HSE06": {"program": "our DFT code", "charge": -1, "energy_eV": 0.57, "by_charge_with_fermi_level_at_valence_band_top_eV": {"0": 1.45, "−1": 1.71}}, "rev-vdW-DF2": {"program": "VASP, shifted towards our DFT code", "charge": -1, "energy_eV": 1.49}, "agreement": {"on_the_sign": "they agree", "spread_eV": 0.92, "spread_as_percent_of_the_mean_size": 83}}, "explaining_quantities": {"about": "These are for the first supercell, and the charges that came out stable, except those whose energy is only an estimate. Each functional relaxes from the last one's structure, and stops once it's predicted to gain under 8 meV more (16 in r²SCAN, after its first step), so distances may be a few hundredths of an Å off its own minimum, or still the last one's. One k-point can split bonds that should be equal, by as much as 6% for a soft centre in a narrow gap, and so a splitting of that size doesn't show a real distortion. A guest's move off its site may be false too. Orbitals are Kohn–Sham ones at the supercell's one k-point, which misses the band edges, and count from that functional's own valence-band top with no correction for the cell's charge, so they aren't transition levels. The nearest atoms needn't all be bonded.", "host_band_edges_on_r²SCAN's_structure_with_the_mean_potentials_aligned": {"r²SCAN": {"valence_band_top_eV": 0.0, "conduction_band_bottom_eV": 1.89}, "HSE06": {"valence_band_top_eV": -0.26, "conduction_band_bottom_eV": 2.03}}, "host_static_permittivity_in_r²SCAN_principal_values": [10.9, 10.9, 10.9], "r²SCAN": {"moments_and_shares": "within VASP's atomic spheres", "nearest_atoms_of_the_replaced_atom_Å": {"P": [2.36, 2.36, 2.36, 2.36]}, "by_charge": {"+1": {"nearest_atoms_Å": {"P": [2.2, 2.2, 2.2, 2.2]}, "guest_off_its_site_Å": 0.06, "largest_move_of_a_host_atom_Å": 0.2, "the_cell's_moment_μB": 1, "moment_on_the_guest_μB": 0.92, "highest_filled_orbital": {"eV": -0.28, "percent_on_the_guest": 32}, "lowest_empty_orbital": {"eV": 0.14, "percent_on_the_guest": 44}}, "0": {"is_settled": false, "nearest_atoms_Å": {"P": [2.24, 2.24, 2.24, 2.24]}, "guest_off_its_site_Å": 0.0, "largest_move_of_a_host_atom_Å": 0.16, "the_cell's_moment_μB": 2, "moment_on_the_guest_μB": 1.63, "highest_filled_orbital": {"eV": -0.14, "percent_on_the_guest": 30}, "lowest_empty_orbital": {"eV": 0.2, "percent_on_the_guest": 41}}, "-1": {"nearest_atoms_Å": {"P": [2.28, 2.28, 2.28, 2.28]}, "guest_off_its_site_Å": 0.01, "largest_move_of_a_host_atom_Å": 0.09, "the_cell's_moment_μB": 3, "moment_on_the_guest_μB": 2.17, "highest_filled_orbital": {"eV": -0.04, "percent_on_the_guest": 32}, "lowest_empty_orbital": {"eV": 1.62, "percent_on_the_guest": 76}}, "-2": {"nearest_atoms_Å": {"P": [2.26, 2.26, 2.29, 2.29]}, "guest_off_its_site_Å": 0.11, "largest_move_of_a_host_atom_Å": 0.14, "the_cell's_moment_μB": 2, "moment_on_the_guest_μB": 1.7, "highest_filled_orbital": {"eV": 1.33, "percent_on_the_guest": 76}, "lowest_empty_orbital": {"eV": 2.2, "percent_on_the_guest": 15}}}}, "HSE06": {"moments_and_shares": "Hirshfeld's and Voronoi's, in our DFT code", "nearest_atoms_of_the_replaced_atom_Å": {"P": [2.36, 2.36, 2.36, 2.36]}, "by_charge": {"0": {"nearest_atoms_Å": {"P": [2.32, 2.32, 2.32, 2.33]}, "guest_off_its_site_Å": 0.01, "largest_move_of_a_host_atom_Å": 0.09, "the_cell's_moment_μB": 2, "moment_on_the_guest_μB": 2.24, "highest_filled_orbital": {"eV": -0.36, "percent_on_the_guest": 9}, "lowest_empty_orbital": {"eV": 0.19, "percent_on_the_guest": 15}}, "-1": {"nearest_atoms_Å": {"P": [2.33, 2.33, 2.33, 2.33]}, "guest_off_its_site_Å": 0.0, "largest_move_of_a_host_atom_Å": 0.04, "the_cell's_moment_μB": 3, "moment_on_the_guest_μB": 2.48, "highest_filled_orbital": {"eV": -0.26, "percent_on_the_guest": 11}, "lowest_empty_orbital": {"eV": 2.53, "percent_on_the_guest": 25}}}}, "DD-RSH-CAM": {"moments_and_shares": "Hirshfeld's and Voronoi's, in our DFT code", "nearest_atoms_of_the_replaced_atom_Å": {"P": [2.37, 2.37, 2.37, 2.37]}, "by_charge": {"0": {"nearest_atoms_Å": {"P": [2.38, 2.39, 2.4, 2.43]}, "guest_off_its_site_Å": 0.01, "largest_move_of_a_host_atom_Å": 0.07, "the_cell's_moment_μB": 2, "moment_on_the_guest_μB": 2.67, "highest_filled_orbital": {"eV": -0.41, "percent_on_the_guest": 6}, "lowest_empty_orbital": {"eV": 0.16, "percent_on_the_guest": 9}}, "-1": {"nearest_atoms_Å": {"P": [2.39, 2.39, 2.39, 2.39]}, "guest_off_its_site_Å": 0.0, "largest_move_of_a_host_atom_Å": 0.03, "the_cell's_moment_μB": 3, "moment_on_the_guest_μB": 2.77, "highest_filled_orbital": {"eV": -0.33, "percent_on_the_guest": 7}, "lowest_empty_orbital": {"eV": 2.72, "percent_on_the_guest": 2}}}}}, "structure": {"host": {"relaxed_in": "r²SCAN", "relaxed_by": "our DFT code", "cell": {"a": 5.459}, "sites": [["Ga", "3c", 0, 0.5, 0.5], ["Al", "1a", 0, 0, 0], ["P", "4e", 0.25, 0.25, 0.25]], "starting_structure": "an ordered model of a disordered alloy, made by putting other elements into a structure from the Materials Project or the Crystallography Open Database and relaxing it with the learned potential PET-OMat"}, "defect_in_r²SCAN": {"supercell_vectors_Å": [[-5.459, -5.459, 5.459], [-5.459, 5.459, 5.459], [-5.459, 0.0, -10.919]], "the_16_nearest_atoms_from_the_guest_by_charge_Å": {"+1": [["P", 1.34, -1.16, -1.3], ["P", -1.27, 1.31, -1.23], ["P", 1.26, 1.31, 1.25], ["P", -1.34, -1.15, 1.31], ["Al", -0.02, -2.62, -2.69], ["Al", 0.02, -2.61, 2.69], ["Ga", -2.72, -2.63, -0.02], ["Ga", 2.73, -2.63, 0.02], ["Ga", -2.72, 0.03, -2.7], ["Ga", 2.72, 0.03, 2.71], ["Al", 0.03, 2.75, -2.69], ["Al", -0.03, 2.75, 2.7], ["Ga", 2.72, 2.76, -0.04], ["Ga", -2.72, 2.77, 0.04], ["Ga", 2.76, 0.08, -2.75], ["Ga", -2.76, 0.09, 2.76]], "0, not settled": [["P", 1.31, 1.23, 1.33], ["P", -1.33, 1.23, -1.32], ["P", -1.33, -1.22, 1.32], ["P", 1.33, -1.23, -1.32], ["Al", 0.01, -2.67, 2.7], ["Ga", -2.7, -2.67, -0.01], ["Ga", 2.7, 2.67, -0.01], ["Al", 0.0, -2.67, -2.7], ["Ga", 2.71, -2.67, 0.0], ["Ga", -2.71, 2.67, 0.0], ["Al", 0.0, 2.67, -2.7], ["Al", 0.0, 2.68, 2.71], ["Ga", 2.74, -0.01, 2.74], ["Ga", -2.74, -0.01, -2.75], ["Ga", 2.76, 0.0, -2.76], ["Ga", -2.76, 0.01, 2.75]], "-1": [["P", 1.31, 1.32, 1.32], ["P", -1.31, 1.32, -1.32], ["P", 1.31, -1.32, -1.32], ["P", -1.31, -1.32, 1.31], ["Ga", -2.71, 2.7, -0.02], ["Ga", 2.71, 2.7, 0.01], ["Ga", 2.7, 0.02, 2.7], ["Ga", -2.7, 0.02, -2.71], ["Al", 0.01, 2.71, 2.71], ["Al", -0.01, 2.71, -2.71], ["Ga", -2.71, -0.03, 2.71], ["Ga", -2.7, -2.72, 0.02], ["Ga", 2.71, -2.72, -0.03], ["Ga", 2.71, -0.03, -2.71], ["Al", -0.02, -2.72, 2.71], ["Al", 0.02, -2.72, -2.71]], "-2": [["P", 1.35, -1.2, -1.36], ["P", -1.36, -1.19, 1.36], ["P", -1.28, 1.4, -1.27], ["P", 1.27, 1.4, 1.29], ["Ga", 2.7, -2.6, -0.05], ["Ga", -2.71, -2.59, 0.07], ["Al", 0.05, -2.6, -2.71], ["Al", -0.07, -2.59, 2.72], ["Ga", 2.68, 0.17, 2.69], ["Ga", -2.69, 0.17, -2.68], ["Ga", 2.72, 0.07, -2.72], ["Ga", 2.68, 2.79, 0.05], ["Al", -0.04, 2.8, -2.68], ["Ga", -2.74, 0.07, 2.74], ["Ga", -2.69, 2.8, -0.04], ["Al", 0.03, 2.8, 2.69]]}}}, "notes": {"on all the methods": ["Charges from +2 to −4 were calculated, in a supercell of 48 atoms whose images lie 9.5 Å apart. There, at one mean-value k-point, away from Γ, VASP relaxed 57 defect structures with PBEsol, and then, with r²SCAN, the best at each charge that the defect held. A relaxation stops, often at its first step in the second functional, once it is predicted to gain under 4 meV more in the first or 8 meV in the second (16 after its first step), and that gain is counted. One that runs out of steps may have up to 50 meV left. The size correction (after Kumagai and Oba) uses a static permittivity of 10.9. Of the structures in PBEsol, 20 began from random distortions, at charges of +2, +1, 0, −1 and −2. Where PBEsol left other forms near the best there, the lowest few were relaxed in r²SCAN too. That stage found no clearly lower state that is counted.", "An electron that might trap itself beside it wasn't sought.", "Only the nearest neighbours are listed, so longer bonds may be left out.", "Every value leaves out spin–orbit coupling, which in r²SCAN narrows the host's gap by 0.02 eV (1%).", "The host was relaxed with its symmetry kept. On a coarser k-mesh that both codes took, VASP's gap with the supercell's PAW files differs from our DFT code's in HSE06 by +0.000 eV (+0.0%), and in DD-RSH-CAM by +0.007 eV (+0.3%).", "DD-RSH-CAM's share of exact exchange comes from the electronic permittivity in r²SCAN, and wasn't made self-consistent. Fitted to the screening in the random-phase approximation on r²SCAN's bands, its inverse range is 1.25 Å⁻¹.", "The search can still miss a lower structure. In 91 settled defects of a random sample, twelve further random starting structures at each charge that they held lowered the least energy at some Fermi level by over 0.1 eV in 11, in r²SCAN's first supercell. The median of those falls was 0.4 eV (17% of the gap), and the largest 1.9 eV. Counting unstable charges too, 27 of 424 states fell by over 0.1 eV. This record's values include no such further random structures.", "To scale any error here, 0.1 eV is 4.4% of this crystal's gap in HSE06. The tests and other runs of ours that the methods' notes cite mostly used earlier builds of the programs."], "on r²SCAN": ["Aligned by the mean electrostatic potential, HSE06's valence-band top lies 0.26 eV below r²SCAN's, and its conduction-band bottom 0.14 eV above r²SCAN's, whose gap is 1.89 eV with the supercell's settings. Unless it is said below, a deep level stays put while those edges move, so its depth changes by that edge's shift.", "With r²SCAN, VASP also relaxed the states that are stable or nearly so in a larger supercell, of 96 atoms whose images lie 13.4 Å apart, and corrected them likewise. That changed their energies by −0.45 eV at +1, −0.26 eV at 0, −0.06 eV at −1 and −0.05 eV at −2. The results include those changes, while the structures are the first cell's. Any other charge takes the change of the nearest one that was repeated. Counting from the valence-band top, the first cell alone gave (+1/0) at 0.03 eV; (0/−1) at 0.39 eV; (−1/−2) at 2.14 eV. A still larger cell might move (+1/0) and (0/−1) by up to as much again, either way.", "At a charge of 0, with two unpaired electrons and 92% of the atoms' spin on one Co, it has 4 P at 2.24 Å, where Ga had 4 P at 2.36 Å. At a charge of −1, with three unpaired electrons and 87% of the atoms' spin on one Co, it has 4 P at 2.28 Å, where Ga had 4 P at 2.36 Å. At a charge of +1, with one unpaired electron and 80% of the atoms' spin on one Co, it has 4 P at 2.20 Å, where Ga had 4 P at 2.36 Å. At a charge of −2, with two unpaired electrons and 93% of the atoms' spin on one Co, it has 4 P at 2.26 to 2.29 Å, where Ga had 4 P at 2.36 Å.", "These energies put the crystal 3 meV per atom above its competing phases of other formulas, which is within the functional's error, so it is taken as level with them, which narrows the chemical potentials' range or fixes them.", "At a charge of 0 the defect can capture an electron from the conduction-band bottom, which frees 1.69 eV. Its luminescence isn't settled, since its relaxation energy depends too much on the supercell. The atoms then move, by 2.0 amu^½ Å in mass-weighted distance. Any error in HSE06's gap passes into these energies.", "Where Co has a partly filled d or f shell, its levels are less sure, since r²SCAN misplaces such a shell. The spin isn't settled, since in the first supercell, with four unpaired electrons the charge of 0 lies only about 0.13 eV higher than with two. That near the conduction-band bottom, and at so high a charge, (−1/−2) may not lie in the gap at all, given the error of the correction for the cell's size.", "With the Fermi level at the valence-band top, the formation energy is 10.95 eV at a charge of −4. By these runs that charge is never stable, and in a larger cell the defect may not keep it.", "With the Fermi level less than 0.02 eV below the conduction-band bottom its energy is below zero, so it would form until it had pushed the Fermi level back.", "At a charge of +2 and −3, where it isn't stable, the last carriers may be the band's own, which only so small a cell holds near the defect. The size correction reaches 1.5 eV in the first supercell, so the energy at a charge of −3 is less sure. The level (+1/0) lies inside r²SCAN's own valence band, and would leave the gap if it moved with that edge to HSE06's. The level (−1/−2) lies inside r²SCAN's own conduction band, and would leave the gap if it moved with that edge to HSE06's.", "The chemical potentials rest on energies at 0 K in r²SCAN, by our DFT code, of the elements, the host and any competing phases, each relaxed within its symmetry and searched for lower magnetic states in small cells. Those phases were picked from lists of known and predicted crystals by earlier calculations and learned potentials' estimates, so one may have been missed. Unmeasured cells that seem to be only the host with a little of the guest weren't counted.", "The formation energy depends only on the difference between the two chemical potentials, and other pairs may give the same."], "on HSE06": ["Our DFT code then relaxed the perfect cell and nine of the defect's structures in HSE06, on the same lattice. The perfect cell's atoms hardly moved. The valence-band top and the gap of 2.29 eV are HSE06's by our DFT code for the crystal's own cell, whose atoms were relaxed likewise, but on a k-mesh and with its symmetry kept. That hardly changed the gap.", "At each structure's end our DFT code searched for a lower electronic state, with the net spin free. The atoms were held in that search, so it can miss a state that is lower only once they have moved. At a charge of +2 the state that counts is that search's, with opposed moments and no net spin, and lies 0.27 eV below the state with no net spin from which the search began, which is part of its gain on relaxing. At a charge of −4 it found a state 0.24 eV lower, with a net moment of 0.0 μB, which isn't counted, since a carrier is in a band or a wide orbital there, which gains too much by exchange with itself in so small a cell.", "With r²SCAN, VASP also relaxed the states that are stable or nearly so in a larger supercell, of 96 atoms whose images lie 13.4 Å apart, and corrected them likewise. That changed their energies by −0.45 eV at +1, −0.26 eV at 0, −0.06 eV at −1 and −0.05 eV at −2. HSE06 wasn't run in that cell, and its energies at those charges are given the same changes. A still larger cell might move a level by up to as much again, either way. Any other charge takes the change of the nearest one that was repeated.", "As the Fermi level rises through the gap, the defect's charge goes from 0 to −1. (0/−1) lies 0.27 eV above the valence-band top and 2.02 eV below the conduction-band bottom. No positive state was found to be stable in the gap (though the crossing (+1/0) lies only 0.08 eV inside the valence band).", "Counting from the valence-band top, the study from r²SCAN's energies, in the same gap, has (+1/0) at 0.23 eV; (0/−1) at 0.59 eV; (−1/−2) at 2.15 eV.", "At a charge of 0, with two unpaired electrons and 85% of the atoms' spin on one Co, it has 4 P at 2.32 Å, where Ga had 4 P at 2.36 Å. At a charge of −1, with three unpaired electrons and 83% of the atoms' spin on one Co, it has 4 P at 2.33 Å, where Ga had 4 P at 2.36 Å.", "In HSE06 some of the charge is in a band at a charge of −3, so that state is left out.", "The defect's own relaxation in HSE06 gained 0.28 eV at +2, 0.18 eV at +1, 0.12 eV at 0, 0.08 eV at −1, 0.02 eV at −2 and 0.01 eV at −4.", "At a charge of 0 the defect can capture an electron from the conduction-band bottom, which frees 2.02 eV. Its luminescence isn't settled, since the larger supercell changed its two charges' energies unequally, and gave no relaxation energy that applies to it. The atoms then move, by 1.8 amu^½ Å in mass-weighted distance. Any error in HSE06's gap passes into these energies.", "Where Co has a partly filled d or f shell, its levels are less sure, since its starting structures and spins come from semilocal functionals, and a hybrid too can misplace such a shell."], "on DD-RSH-CAM": ["Our DFT code then relaxed the perfect cell and nine of the defect's structures in DD-RSH-CAM, on the same lattice. The perfect cell's atoms moved by up to 0.01 Å, which gained 0.01 eV, and the defect's structures were given the same moves beforehand. The valence-band top and the gap of 2.38 eV are DD-RSH-CAM's by our DFT code for the crystal's own cell, whose atoms were relaxed likewise, but on a k-mesh and with its symmetry kept. That widened the gap by 0.01 eV. DD-RSH-CAM's share of exact exchange falls from 100% at short range to 11% at long range, which is the inverse of the crystal's electronic permittivity, and is half way between at 0.4 Å.", "At each structure's end our DFT code searched for a lower electronic state, with the net spin free. The atoms were held in that search, so it can miss a state that is lower only once they have moved. At a charge of +2 the state that counts is that search's, with opposed moments and no net spin, and lies 2.80 eV below the state with no net spin from which the search began, which is part of its gain on relaxing. At a charge of −2 it found a state 0.37 eV lower, with a net moment of 2.0 μB, which isn't counted, since a carrier is in a band or a wide orbital there, which gains too much by exchange with itself in so small a cell.", "With r²SCAN, VASP also relaxed the states that are stable or nearly so in a larger supercell, of 96 atoms whose images lie 13.4 Å apart, and corrected them likewise. That changed their energies by −0.45 eV at +1, −0.26 eV at 0, −0.06 eV at −1 and −0.05 eV at −2. DD-RSH-CAM wasn't run in that cell, and its energies at those charges are given the same changes. A still larger cell might move a level by up to as much again, either way. Any other charge takes the change of the nearest one that was repeated.", "As the Fermi level rises through the gap, the defect's charge goes from 0 to −1. (0/−1) lies 0.23 eV above the valence-band top and 2.15 eV below the conduction-band bottom. No positive state was found to be stable in the gap (though the crossing (+1/0) lies only 0.05 eV inside the valence band).", "Counting from the valence-band top, the study from r²SCAN's energies, in HSE06's gap of 2.3 eV, has (+1/0) at 0.23 eV; (0/−1) at 0.59 eV; (−1/−2) at 2.15 eV. That puts (+1/0) 2.06 eV, (0/−1) 1.69 eV and (−1/−2) 0.14 eV below HSE06's conduction-band bottom.", "At a charge of 0, with two unpaired electrons and 79% of the atoms' spin on one Co, it has 4 P at 2.38 to 2.43 Å, where Ga had 4 P at 2.37 Å. At a charge of −1, with three unpaired electrons and 92% of the atoms' spin on one Co, it has 4 P at 2.39 Å, where Ga had 4 P at 2.37 Å.", "In DD-RSH-CAM some of the charge is in a band at a charge of −3 and −4, so those are left out.", "The defect's own relaxation in DD-RSH-CAM gained 2.86 eV at +2, 0.75 eV at +1, 0.47 eV at 0, 0.24 eV at −1 and 0.07 eV at −2.", "At a charge of 0 the defect can capture an electron from the conduction-band bottom, which frees 2.15 eV. Its luminescence isn't settled, since the larger supercell changed its two charges' energies unequally, and gave no relaxation energy that applies to it. The atoms then move, by 1.3 amu^½ Å in mass-weighted distance. Any error in DD-RSH-CAM's gap passes into these energies.", "Where Co has a partly filled d or f shell, its levels are less sure, since its starting structures and spins come from semilocal functionals, and a hybrid too can misplace such a shell."]}, "run_times": ["HSE06 single point, with a search for lower states, in our DFT code, 2 runs (48 atoms): 210 to 264 s each on 8 vCPUs (Intel Xeon).", "HSE06 relaxation, with a search for lower states, in our DFT code, 10 runs (48 atoms): 112 to 1,904 s each on 8 vCPUs (AMD EPYC, Intel Xeon).", "HSE06 band edges of the host in our DFT code, 2 runs (8 atoms): 19 to 21 s each on 16 vCPUs (Intel Xeon).", "HSE06 relaxation of the host's own cell in our DFT code (8 atoms): 9 s on 8 vCPUs (AMD EPYC).", "DD-RSH-CAM single point, with a search for lower states, in our DFT code, 2 runs (48 atoms): 128 to 684 s each on 8 vCPUs (AMD EPYC, Intel Xeon).", "DD-RSH-CAM relaxation, with a search for lower states, in our DFT code, 10 runs (48 atoms): 82 to 5,216 s each on 8 vCPUs (AMD EPYC, Intel Xeon).", "DD-RSH-CAM band edges of the host in our DFT code, 2 runs (8 atoms): 19 to 20 s each on 16 vCPUs (Intel Xeon).", "DD-RSH-CAM relaxation of the host's own cell in our DFT code (8 atoms): 35 s on 8 vCPUs (Intel Xeon).", "HSE06 single point of a reference in our DFT code, 2 runs (2 to 4 atoms): 28 to 239 s each on 8 vCPUs (AMD EPYC).", "r²SCAN single point, with a search for lower states, in our DFT code, 5 runs (48 atoms): 33 to 209 s each on 8 vCPUs (AMD EPYC, Intel Xeon).", "r²SCAN single point of a reference in our DFT code, 2 runs (2 to 4 atoms): 4 to 28 s each on 8 vCPUs (AMD EPYC)."]}